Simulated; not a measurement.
{"material": "amorphous SiO₂/largely crystalline HfO₂ with an oxide layer of 75% Dy and 25% Lu", "family": "dipole layers between amorphous silica and largely crystalline hafnia", "design": {"dopant": "Dy", "codopant": "Lu", "share": 25}, "added_cations_1e14_per_cm2": {"Dy": 5.44, "Lu": 1.81}, "method": "Learned potentials made this structure. NEP89 quenched the two films, and PET-MAD relaxed them, and then, with every mass set to 25 u, melted the middle of the stack at 5000 K, held it at 3200 K for 4.5 ps, cooled it to 1400 K in 9 ps and then to 100 K, and relaxed it. r²SCAN in our DFT code at 500 eV (PAW, Γ point, dipole correction) then relaxed it for up to 12 steps, towards 0.12 eV/Å. Atoms tagged 0 stayed where the potentials put them, and those tagged 2 moved as one body. The undoped stacks' and crystalline oxides' values were calculated beforehand in our DFT code, with the same PAW files. A threshold shift is the vacuum step of a blank, which is the same stack with a layer of HfO₂, less this stack's. The learned potential is poor for open 4f shells, so it melted Y in place of Dy, and only the DFT relaxation tells the two apart. There Dy is trivalent, with its 4f electrons held in the core, so their levels are left out of the gap.", "check_against_measurements": "This method missed its check: for six elements, differences between mean shifts were 0.32 V off, where 0.25 was allowed and predicting no change gives 0.44. That supports a large change's direction, and not its size. The other quantities are unchecked. Measured with Dy alone, in other stacks: about −0.25 V from a 1 nm cap, of which an unknown share reached the interface (Van Elshocht et al., Journal of Vacuum Science and Technology B 27, 209, 2009). No measured shift was compared for Lu.", "limits": "There is no silicon channel, gate metal or fixed charge, and the layer was put at the interface by hand. The potentials have no explicit long-range electrostatics. PET-MAD's energies favour large dipoles more than r²SCAN's do, so it probably exaggerates differences between layers. The slab's free faces can set its gap. The melt's height is fixed by an assumed volume for each oxide, which the added thickness mostly repeats.", "note": "This is one small glass. Its step scatters from glass to glass by 0.6 to 1.2 V, depending on the layer, so only the mean of many is a prediction. A state's shares are as our DFT code divides it among the atoms, and another division would give other shares.", "caution": "Some of these results are doubtful; see the notes after them.", "zero_of_the_shifts": "The blank only adds HfO₂ to HfO₂, which should shift nothing, yet its vacuum step lies 0.26 ± 0.05 V from that of the stack with no layer, for an unknown cause. So the zero of these shifts is unsure by about that much, and those from the blank were mostly more negative than the measured ones.", "threshold_shift_of_all_cells_V": {"mean": -0.38, "standard_error": 0.07, "cells": 128, "mean_from_the_stack_with_no_layer": -0.116}, "r2SCAN": {"vacuum_step_hafnia_less_silica_eV": -1.673, "slab_gap_eV": 3.744, "highest_filled_state_shares": {"O": 0.94, "Si": 0.0, "Hf": 0.01, "Lu": 0.0, "Dy": 0.04}, "lowest_empty_state_shares": {"O": 0.4, "Si": 0.0, "Hf": 0.6, "Lu": 0.0, "Dy": 0.0}, "threshold_shift_V": 0.675, "largest_force_left_eV_per_angstrom": 0.334, "dopants": {"Dy": {"effective_coordination_number": 5.42, "oxygen_bond_angstrom": 2.257, "share_of_its_oxygens_on_Si": 0.26, "share_of_its_oxygens_on_Hf": 0.52}, "Lu": {"effective_coordination_number": 5.2, "oxygen_bond_angstrom": 2.178, "share_of_its_oxygens_on_Si": 0.09, "share_of_its_oxygens_on_Hf": 0.64}}, "Si_O_Si_bridges": 47, "oxygens_on_one_Si": 3, "O_O_bonds": 0}, "structure_from_the_learned_potentials": {"cell_angstrom": [10.5, 10.5, 29.0], "elements": "O O Si Si Si Si O Si O O O Si O O O O O O O O Si Si Si Si O O O O O O O Si O O O O O O Si O Si O O O Si Si Si Si O O Si Si Si O O O Si O O O O O O Si Si Si O O O O O O Hf O O O Hf O Hf O O Hf Hf O Hf O O O O Hf O Hf Hf O O O O O O O O O O O O O O O O Hf O O Hf Hf O Hf O O O O Hf Hf Hf O Hf Hf Hf Hf O O O O O O Hf O O O O Hf Hf O O Hf Lu Dy Dy O O Dy O O O O O O Dy O Dy O Dy O Lu O", "tags": "01000011111001110101001001000010001001101101101111101111101100010011000011211122222122212221112211222121211111121222211212121221121122211211212111111111111111111111", "positions_angstrom": [[1.488, 1.186, 6.821], [3.716, 1.468, 9.774], [5.208, 3.607, 6.165], [2.001, 6.512, 8.386], [0.108, 1.765, 7.516], [2.524, 10.424, 6.595], [8.232, 2.156, 9.813], [7.964, 1.22, 11.137], [3.346, 3.061, 11.721], [7.489, 10.115, 13.496], [9.543, 1.261, 11.67], [10.142, 4.735, 7.816], [2.964, 9.984, 8.114], [9.145, 8.027, 10.464], [4.571, 9.488, 10.057], [3.98, 9.913, 14.81], [0.076, 7.246, 5.022], [10.466, 9.165, 12.778], [6.92, 10.474, 6.034], [5.65, 8.639, 12.277], [5.449, 0.636, 6.368], [6.545, 5.991, 6.307], [4.158, 4.493, 11.506], [3.738, 6.014, 6.03], [5.057, 3.62, 7.782], [6.74, 4.116, 9.805], [7.717, 6.801, 5.551], [5.443, 2.107, 5.688], [2.614, 6.814, 5.198], [1.752, 9.341, 5.664], [2.253, 7.073, 9.863], [5.653, 4.68, 8.845], [9.348, 0.839, 7.007], [1.266, 7.563, 7.39], [5.542, 4.295, 12.354], [9.539, 5.99, 6.995], [3.376, 6.123, 7.615], [2.998, 8.335, 12.004], [8.235, 3.757, 10.154], [9.103, 8.836, 6.137], [4.34, 9.303, 11.645], [0.362, 1.943, 9.129], [10.342, 3.314, 7.035], [10.151, 10.156, 9.695], [6.926, 3.42, 12.702], [9.23, 7.217, 5.951], [3.108, 1.533, 11.266], [6.969, 8.619, 13.297], [4.455, 4.943, 9.953], [9.243, 4.518, 9.171], [0.149, 1.005, 10.456], [4.172, 0.146, 8.993], [2.193, 6.938, 11.476], [8.218, 4.024, 11.781], [8.313, 7.668, 12.838], [0.609, 6.898, 11.941], [9.751, 7.933, 12.019], [7.96, 9.428, 8.231], [1.558, 1.046, 11.256], [7.644, 10.218, 10.645], [6.523, 4.466, 5.739], [3.907, 4.44, 5.602], [3.986, 0.092, 5.848], [8.7, 9.398, 9.702], [1.427, 7.761, 5.774], [8.323, 10.082, 6.805], [6.795, 1.908, 12.002], [3.101, 5.675, 12.003], [5.176, 6.732, 5.84], [1.083, 5.178, 8.426], [6.45, 5.825, 7.958], [5.37, 0.556, 7.987], [7.378, 2.111, 19.827], [3.873, 5.44, 18.364], [7.487, 4.332, 22.156], [0.511, 8.554, 18.216], [5.809, 9.935, 18.48], [9.366, 5.74, 20.154], [7.488, 8.113, 23.535], [0.493, 6.866, 21.953], [3.988, 4.338, 22.165], [5.738, 5.448, 22.439], [3.986, 8.116, 23.541], [2.352, 8.219, 19.943], [5.738, 0.204, 22.447], [0.488, 4.337, 22.165], [9.237, 1.567, 23.928], [5.314, 3.126, 16.627], [2.237, 1.572, 23.935], [3.987, 2.868, 23.559], [5.738, 1.569, 23.925], [0.593, 7.115, 19.856], [7.365, 7.198, 19.871], [2.273, 2.992, 19.831], [2.238, 9.264, 23.972], [2.238, 4.016, 23.978], [4.007, 0.67, 18.407], [9.122, 3.059, 20.085], [9.234, 4.012, 23.977], [0.49, 9.591, 22.155], [3.98, 1.619, 21.972], [5.669, 8.325, 19.92], [2.236, 6.822, 23.918], [5.641, 6.169, 16.506], [7.486, 1.614, 21.97], [5.559, 3.102, 19.563], [0.797, 5.911, 18.174], [5.726, 5.819, 20.324], [7.651, 3.387, 17.93], [5.725, 4.643, 17.802], [7.611, 0.641, 18.51], [3.976, 6.867, 21.955], [9.23, 9.767, 18.678], [0.49, 8.114, 23.54], [5.74, 9.26, 23.967], [2.238, 0.21, 22.453], [7.488, 9.587, 22.149], [4.046, 8.588, 17.945], [9.214, 8.271, 20.016], [3.986, 9.591, 22.155], [2.274, 9.817, 18.557], [0.488, 2.867, 23.56], [3.996, 1.893, 19.972], [9.239, 6.817, 23.907], [0.33, 1.962, 19.901], [9.238, 5.448, 22.439], [2.237, 5.454, 22.444], [4.021, 6.988, 19.796], [5.739, 0.574, 20.302], [5.741, 4.014, 23.978], [2.516, 3.071, 16.862], [2.226, 0.478, 20.3], [5.736, 6.82, 23.906], [0.489, 1.619, 21.972], [7.488, 2.865, 23.556], [2.199, 5.711, 20.328], [9.332, 0.451, 20.364], [9.236, 9.257, 23.965], [9.124, 1.28, 16.037], [9.208, 4.7, 18.357], [9.239, 0.204, 22.448], [7.477, 8.6, 18.111], [7.486, 6.86, 21.951], [2.132, 4.344, 18.35], [7.199, 2.1, 16.138], [4.315, 7.978, 15.752], [9.386, 10.333, 14.418], [7.438, 5.9, 18.348], [9.347, 5.729, 16.559], [7.653, 7.13, 16.312], [0.242, 3.317, 18.188], [0.903, 0.806, 14.463], [7.178, 3.203, 14.255], [2.162, 0.042, 16.701], [2.162, 7.74, 15.232], [5.918, 0.293, 16.625], [2.069, 9.626, 13.926], [9.397, 8.601, 15.862], [3.997, 1.217, 16.186], [6.401, 7.944, 14.659], [0.715, 1.725, 16.438], [3.799, 0.304, 12.164], [0.442, 7.298, 16.4], [0.357, 0.61, 18.402]]}, "structure_after_r2SCAN": {"cell_angstrom": [10.5, 10.5, 29.0], "elements": "O O Si Si Si Si O Si O O O Si O O O O O O O O Si Si Si Si O O O O O O O Si O O O O O O Si O Si O O O Si Si Si Si O O Si Si Si O O O Si O O O O O O Si Si Si O O O O O O Hf O O O Hf O Hf O O Hf Hf O Hf O O O O Hf O Hf Hf O O O O O O O O O O O O O O O O Hf O O Hf Hf O Hf O O O O Hf Hf Hf O Hf Hf Hf Hf O O O O O O Hf O O O O Hf Hf O O Hf Lu Dy Dy O O Dy O O O O O O Dy O Dy O Dy O Lu O", "tags": "01000011111001110101001001000010001001101101101111101111101100010011000011211122222122212221112211222121211111121222211212121221121122211211212111111111111111111111", "positions_angstrom": [[1.488, 1.186, 6.821], [3.707, 1.5, 9.713], [5.208, 3.607, 6.165], [2.001, 6.512, 8.386], [0.108, 1.765, 7.516], [2.524, 10.424, 6.595], [8.382, 2.079, 10.061], [7.938, 1.109, 11.455], [3.396, 3.125, 11.69], [7.706, 10.551, 13.0], [9.6, 1.278, 11.848], [10.142, 4.735, 7.816], [2.964, 9.984, 8.114], [9.274, 8.121, 10.43], [4.626, 9.49, 10.02], [4.298, 10.379, 14.606], [0.076, 7.246, 5.022], [10.684, 9.364, 12.681], [6.92, 10.474, 6.034], [5.744, 8.838, 12.263], [5.449, 0.636, 6.368], [6.545, 5.991, 6.307], [4.176, 4.572, 11.505], [3.738, 6.014, 6.03], [5.057, 3.62, 7.782], [6.727, 3.934, 9.705], [7.717, 6.801, 5.551], [5.443, 2.107, 5.688], [2.614, 6.814, 5.198], [1.752, 9.341, 5.664], [2.278, 7.106, 9.852], [5.653, 4.68, 8.845], [9.348, 0.839, 7.007], [1.266, 7.563, 7.39], [5.531, 4.434, 12.4], [9.539, 5.99, 6.995], [3.376, 6.123, 7.615], [3.109, 8.385, 11.992], [8.232, 3.696, 10.149], [9.103, 8.836, 6.137], [4.387, 9.377, 11.598], [0.378, 2.027, 9.11], [10.342, 3.314, 7.035], [10.116, 10.298, 9.711], [6.928, 3.558, 12.642], [9.23, 7.217, 5.951], [3.08, 1.63, 11.182], [7.16, 9.012, 13.098], [4.508, 5.02, 9.968], [9.217, 4.48, 9.147], [0.07, 1.164, 10.468], [4.172, 0.146, 8.993], [2.257, 7.022, 11.468], [8.188, 4.168, 11.734], [8.456, 7.991, 12.794], [0.688, 7.014, 11.955], [9.924, 8.136, 11.966], [7.96, 9.428, 8.231], [1.527, 1.22, 11.215], [7.624, 10.23, 10.611], [6.523, 4.466, 5.739], [3.907, 4.44, 5.602], [3.986, 0.092, 5.848], [8.713, 9.47, 9.685], [1.427, 7.761, 5.774], [8.323, 10.082, 6.805], [6.71, 2.066, 11.977], [3.112, 5.731, 12.0], [5.176, 6.732, 5.84], [1.083, 5.178, 8.426], [6.45, 5.825, 7.958], [5.37, 0.556, 7.987], [7.883, 2.822, 19.584], [4.234, 6.083, 18.07], [7.905, 5.133, 21.857], [0.901, 9.22, 17.895], [6.178, 10.578, 18.25], [9.788, 6.521, 19.897], [7.906, 8.914, 23.236], [0.91, 7.667, 21.655], [4.405, 5.139, 21.867], [6.156, 6.25, 22.14], [4.403, 8.917, 23.242], [2.737, 9.002, 19.669], [6.156, 1.006, 22.149], [0.905, 5.138, 21.866], [9.655, 2.368, 23.629], [5.65, 3.65, 16.712], [2.654, 2.373, 23.636], [4.405, 3.669, 23.26], [6.155, 2.37, 23.626], [1.017, 7.837, 19.566], [7.811, 7.94, 19.572], [2.768, 3.718, 19.365], [2.655, 10.065, 23.673], [2.655, 4.818, 23.679], [4.383, 1.312, 18.115], [9.616, 3.84, 19.819], [9.652, 4.813, 23.678], [0.908, 10.392, 21.856], [4.398, 2.42, 21.673], [6.099, 9.04, 19.674], [2.654, 7.623, 23.62], [6.076, 6.691, 16.271], [7.904, 2.415, 21.671], [6.057, 3.821, 19.466], [1.205, 6.531, 17.929], [6.118, 6.541, 19.966], [8.091, 4.046, 17.741], [6.151, 5.295, 17.694], [7.937, 1.341, 18.232], [4.393, 7.668, 21.656], [9.613, 10.511, 18.312], [0.907, 8.915, 23.241], [6.157, 10.061, 23.668], [2.655, 1.011, 22.154], [7.905, 10.388, 21.85], [4.448, 9.182, 17.73], [9.619, 9.065, 19.7], [4.404, 10.392, 21.856], [2.645, 10.53, 18.292], [0.905, 3.668, 23.261], [4.474, 2.61, 19.655], [9.656, 7.618, 23.608], [0.804, 2.687, 19.585], [9.655, 6.249, 22.14], [2.655, 6.255, 22.145], [4.391, 7.692, 19.486], [6.127, 1.28, 20.02], [6.158, 4.815, 23.679], [2.835, 3.688, 16.325], [2.618, 1.262, 20.013], [6.153, 7.621, 23.607], [0.907, 2.42, 21.674], [7.905, 3.666, 23.257], [2.636, 6.532, 20.073], [9.696, 1.268, 20.016], [9.654, 10.058, 23.666], [9.452, 1.575, 15.966], [9.654, 5.37, 18.146], [9.657, 1.005, 22.149], [7.876, 9.278, 17.812], [7.904, 7.662, 21.652], [2.555, 4.938, 17.812], [7.56, 2.568, 16.136], [4.692, 8.488, 15.619], [9.644, 10.821, 14.125], [7.902, 6.574, 18.105], [9.748, 6.28, 16.288], [8.06, 7.711, 16.082], [0.655, 3.939, 17.834], [1.103, 1.24, 14.188], [7.288, 3.375, 14.187], [2.541, 0.668, 16.369], [2.561, 8.178, 15.104], [6.267, 0.825, 16.351], [2.33, 10.021, 13.871], [9.776, 9.118, 15.542], [4.391, 1.79, 15.845], [6.738, 8.667, 14.602], [1.045, 2.272, 16.088], [3.779, 0.372, 12.047], [0.798, 7.842, 16.165], [0.82, 1.274, 18.133]]}, "notes_on_the_results": {"known_limit": "Where our DFT code holds a lanthanide's 4f shell in the core, it uses pslibrary's PAW files with an added f projector. That projector was set by agreement with VASP, so a repeat in VASP isn't wholly independent. "}, "run_times": ["melt and quench of 2 cells with the learned potential PET-MAD, 64 runs (164 atoms): 1,991 to 6,834 s each on 4 vCPUs (AMD EPYC, Intel Xeon).", "r²SCAN relaxation in our DFT code, 128 runs (164 atoms): 151 to 884 s each on 16 vCPUs (AMD EPYC, Intel Xeon).", "HSE06 single point in our DFT code, 4 runs (164 atoms): 485 to 964 s each on 16 vCPUs (AMD EPYC, Intel Xeon)."]}